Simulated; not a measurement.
{"property": "how strain changes a hop's barrier", "host": "orthorhombic NiSi", "formula": "NiSi", "defect": "an interstitial C", "symbol": "C_i", "method": "Plane-wave PAW DFT, in a supercell of 96 sites with 4×4×4 k-points, Methfessel–Paxton smearing of 0.2 eV and the defect's own symmetry, at 0 K and without vibrations, dispersion or spin–orbit coupling. The starts are the lowest form and the highest saddle of the lowest path for long-range travel that a search with elastic bands had found in r²SCAN, without strain and with an older build. PBEsol relaxed the atoms to 0.005 eV/Å without strain, and to 0.01 at each strain of the series. The saddle, to twice those forces, came from a minimum-mode search on 2×2×2 k-points that tested its curvature and order once but not its ends, and was mostly followed by relaxations across that mode and our own Newton steps along it. r²SCAN and RPBE each moved the atoms again, without strain. Each method has its own lattice and elastic constants, and its cutoff's middle is 390 eV in PBEsol, 570 eV in r²SCAN and 390 eV in RPBE. Each relaxed cell was searched for lower electronic states of that symmetry. A strained one starts from the unstrained structure and magnetic order, so another form may come lower under strain. Dipoles come from the stress less the perfect supercell's, averaged over the defect's own symmetry.", "known_error": "This kind missed its check against measurements. The main methods missed five measured migration volumes, all small and four of them in metals, by 93% of their mean size on average, and one in its sign. PBEsol came within 15% on average of ten activation volumes of diffusion in Cu, Ag, Au and Al, but those are mostly the vacancy's formation. Five interstitials' anisotropies at rest in bcc metals came within 4% on average, though four were measured only as one range. No compound or saddle's anisotropy was checked. The k-mesh suits the barrier and the migration volume, in which its error mostly cancels, but is coarse for each state's own relaxation volume and dipole. ", "definitions": "Strain and stress are positive in tension. The conventional cell's a lies along x and its b in the plane of x and y, and tensors are listed as xx, yy, zz, yz, xz and xy. The elastic dipole is minus the formation energy's slope in the strain, with the atoms' chemical potentials fixed. The relaxation volume is that energy's slope in the pressure, where 1 Å³ is 6.24 meV/GPa. It's the crystal's change of volume at a fixed number of sites. An atom's listed neighbours are only its nearest, and may leave out bonds that are over about a tenth longer. The barrier is the saddle's energy over the lowest form's, which needn't lie beside it, and leaves out the defect's formation. The migration dipole is the saddle's less the mean over the lowest form's orientations, and a positive migration volume means that pressure raises the barrier. Under biaxial strain the crystal is a film on the named plane with a free face, and under uniaxial stress a bar along the named direction with free sides, both by linear elasticity.", "notes": ["In this host the slopes under biaxial strain or uniaxial stress depend on the k-mesh, and are rough. In four repeats on a finer k-mesh in this host, a slope under biaxial strain or uniaxial stress moved by 12 to 43% of its record's largest.", "Another form lay within 0.15 eV of the lowest, and could fall below it under strain.", "The series changes the barrier by more than the margin at which the search met another saddle on this path and another path's top. No such rival was strained, so at the larger strains this needn't be the barrier to travel.", "Without strain, one such path runs only along one line, or any equivalent one, and the search found none as low that spreads further.", "At a biaxial strain of +2% in PBEsol, the lowest form may have changed its form, as an atom moved 0.32 Å."], "host_crystal": {"space_group": "Pnma", "a_b_c_Å": {"PBEsol": [5.099, 3.359, 5.511], "r²SCAN": [5.111, 3.345, 5.568], "RPBE": [5.213, 3.378, 5.667]}, "volume_per_atom_Å3": {"PBEsol": 11.8, "r²SCAN": 11.9, "RPBE": 12.48}, "bulk_modulus_GPa": {"PBEsol": 182, "r²SCAN": 179, "RPBE": 156}, "elastic_constants_in_PBEsol_GPa": {"C11": 294, "C12": 178, "C13": 100, "C22": 244, "C23": 165, "C33": 246, "C44": 119, "C55": 142, "C66": 141}}, "lowest_form": {"structure_in_PBEsol": {"point_group_within_0.04_Å": "1", "in_words": "One C lies between the sites, with 2 Si at 1.82 to 1.88 Å, 3 Ni at 1.89 to 1.98 Å and 1 Si at 2.29 Å. The host's other largest moves are Ni by 0.39 Å.", "nearest_atoms_Å": ["C 0.00 0.00 0.00", "Si -1.81 -0.16 0.16", "Si 0.96 -0.14 -1.61", "Ni -0.08 1.83 -0.57", "Ni 0.07 -0.41 1.84", "Ni -0.03 -1.94 -0.39", "Si 1.47 1.41 1.06"]}, "Bader_charges_and_volumes_in_PBEsol": "C -1.95 e and 10.8 Å³; the perfect host's Ni -0.57 e and 12.2 Å³; the perfect host's Si +0.57 e and 11.4 Å³", "elastic_dipole_eV": {"PBEsol": [7.8, 11.9, 12.0, -7.2, -1.2, -1.7], "r²SCAN": [7.0, 11.8, 12.4, -7.9, -0.8, -1.9], "RPBE": [6.5, 10.3, 10.7, -7.0, -0.7, -1.8]}, "relaxation_volume_Å3": {"PBEsol": 9.2, "r²SCAN": 9.4, "RPBE": 9.5}}, "saddle": {"structure_in_PBEsol": {"point_group_within_0.04_Å": "1", "in_words": "One C lies between the sites, with 2 Ni at 1.81 to 1.88 Å, 2 Si at 1.84 to 1.89 Å and 1 Si at 2.23 Å. One Ni has 1 C at 1.81 Å and 2 Si at 2.12 to 2.20 Å, and lies 0.59 Å from a site of Ni, which in the perfect crystal has 6 neighbours at a mean 2.33 Å. The host's other largest moves are Si by 0.37 Å and Si by 0.31 Å.", "nearest_atoms_Å": ["Ni 0.68 0.33 0.49", "C -0.68 -0.33 -0.49", "Si -0.79 -0.02 -2.30", "Ni -2.52 0.05 -0.55", "Si -1.23 -1.69 0.69", "Si 2.16 0.00 1.97", "Si 1.33 1.72 -1.09", "Si 1.13 -1.53 -0.94"]}, "Bader_charges_and_volumes_in_PBEsol": "C -1.96 e and 11.1 Å³; Ni -0.52 e and 11.5 Å³", "elastic_dipole_eV": {"PBEsol": [15.7, 10.1, 10.4, 2.2, 8.3, 3.0], "r²SCAN": [16.3, 10.1, 11.1, 2.5, 8.8, 3.0], "RPBE": [14.0, 9.0, 10.3, 2.3, 7.7, 2.6]}, "relaxation_volume_Å3": {"PBEsol": 10.8, "r²SCAN": 11.3, "RPBE": 11.5}}, "hop": {"largest_moves_between_its_ends": "C by (-1.3, 0.6, 0.8) Å and Ni by (-0.9, -0.1, -1.0) Å", "barrier_eV": {"PBEsol": 0.92, "r²SCAN": 1.0, "RPBE": 0.84}, "migration_dipole_eV": {"PBEsol": [8.0, -1.8, -1.6, 2.2, 8.3, 3.0], "r²SCAN": [9.3, -1.8, -1.3, 2.5, 8.8, 3.0], "RPBE": [7.5, -1.3, -0.5, 2.3, 7.7, 2.6]}, "migration_volume_Å3": {"PBEsol": 1.6, "r²SCAN": 1.9, "RPBE": 2.0}, "slopes_of_the_barrier": {"meV_per_%_of_biaxial_strain": {"(0 0 1)": {"PBEsol": -78, "r²SCAN": -88, "RPBE": -67}}, "meV_per_%_of_strain_under_uniaxial_stress": {"[1 0 0]": {"PBEsol": -92, "r²SCAN": -105, "RPBE": -85}}}, "classical_rates_with_an_assumed_prefactor_of_1e13_per_s": {"at_400_°C": {"log10_of_hops_per_s": {"PBEsol": 6.1, "r²SCAN": 5.5, "RPBE": 6.7}, "factor_at_1_GPa_of_pressure": {"PBEsol": 0.84, "r²SCAN": 0.82, "RPBE": 0.81}, "range_of_the_methods_in_decades": 1.2}}}, "agreement_of_the_methods": "Each of the defect's volumes and slopes has 3 methods. Of the 5 that aren't close to zero, they agree on every sign, and their range is a median 19% of the largest size.", "series_in_PBEsol": {"hydrostatic_pressure": {"volume_change_%": [-1.5, 0.0, 1.5], "pressure_GPa": [2.82, 0.0, -2.63], "lowest_form": {"mean_distance_from_C_to_its_2_nearest_Si_Å": [1.844, 1.853, 1.861]}, "saddle": {"mean_distance_from_C_to_its_2_nearest_Ni_Å": [1.839, 1.845, 1.854]}, "barrier_eV": [0.945, 0.919, 0.891]}, "biaxial_strain_on_(0 0 1)": {"strain_%": [-2.0, -1.0, 0.0, 1.0, 2.0], "stress_GPa": [-6.68, -3.2, 0.0, 2.91, 5.59], "volume_change_per_unit_strain": 0.92, "lowest_form": {"mean_distance_from_C_to_its_2_nearest_Si_Å": [1.871, 1.864, 1.853, 1.825, 1.826]}, "saddle": {"mean_distance_from_C_to_its_2_nearest_Ni_Å": [1.818, 1.831, 1.845, 1.862, 1.879]}, "barrier_eV": [1.145, 1.017, 0.919, 0.896, 0.923]}, "uniaxial_stress_along_[1 0 0]": {"strain_%": [-1.0, 0.0, 1.0], "stress_GPa": [-1.74, 0.0, 1.46], "volume_change_per_unit_strain": 0.32, "lowest_form": {"mean_distance_from_C_to_its_2_nearest_Si_Å": [1.848, 1.853, 1.857]}, "saddle": {"mean_distance_from_C_to_its_2_nearest_Ni_Å": [1.832, 1.845, 1.86]}, "barrier_eV": [1.022, 0.919, 0.837]}}, "run_times": ["PBEsol relaxation and search for lower states of the perfect supercell, in the DFT code (96 atoms): 40 s on 32 vCPUs (AMD EPYC).", "PBEsol relaxation and search for lower states, in the DFT code (97 atoms): 243 s on 32 vCPUs (AMD EPYC).", "PBEsol relaxations and searches for lower states under strain of the perfect supercell, in the DFT code, 3 runs (96 atoms): 86 to 167 s each on 32 vCPUs (AMD EPYC).", "PBEsol relaxations and searches for lower states under strain, in the DFT code, 3 runs (97 atoms): 594 to 1,127 s each on 32 vCPUs (AMD EPYC).", "PBEsol saddle search, in the DFT code (97 atoms): 207 s on 32 vCPUs (AMD EPYC).", "PBEsol saddle search and search for lower states, in the DFT code (97 atoms): 287 s on 32 vCPUs (AMD EPYC).", "PBEsol saddle searches and searches for lower states under strain, in the DFT code, 3 runs (97 atoms): 412 to 1,254 s each on 32 vCPUs (AMD EPYC, Intel Xeon).", "r²SCAN relaxation and search for lower states of the perfect supercell, in the DFT code (96 atoms): 93 s on 32 vCPUs (AMD EPYC).", "r²SCAN relaxation and search for lower states, in the DFT code (97 atoms): 494 s on 32 vCPUs (AMD EPYC).", "r²SCAN saddle search and search for lower states, in the DFT code (97 atoms): 853 s on 32 vCPUs (AMD EPYC).", "RPBE relaxation and search for lower states of the perfect supercell, in the DFT code (96 atoms): 44 s on 32 vCPUs (AMD EPYC).", "RPBE relaxation and search for lower states, in the DFT code (97 atoms): 266 s on 32 vCPUs (AMD EPYC).", "RPBE saddle search and search for lower states, in the DFT code (97 atoms): 311 s on 32 vCPUs (AMD EPYC)."]}